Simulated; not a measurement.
{"material": "amorphous Ge₂₁S₆₅Te₁₄", "family": "selector and phase-change alloys", "design": {"base": "S", "second": "Te", "second_percent": 14, "third": "Ge", "third_percent": 21, "fourth": null, "fourth_percent": 0}, "nominal_atomic_percent": {"Ge": 21.0, "S": 65.0, "Te": 14.0}, "method": "One cell of this glass, which learned potentials quenched from the melt and DFT then relaxed. One cell's values scatter about the glass's. The melts were cooled under a load, which was chosen to bring six trial glasses near their measured densities. So fast a quench leaves more disorder than a real glass has, and the composition may really crystallise or unmix. VASP then calculated the cells in r²SCAN+rVV10 at one k-point, without spin. A cell counts as relaxed if no force is over 0.15 eV/Å. A learned potential proposes how the ions follow a strain or a field, and directions in which it slides are pinned. That can leave one cell's modulus a fifth too high. The moduli are Voigt's averages, an upper bound. Neighbours are counted within 0.4 Å of the sum of their covalent radii but not across four-membered rings, and their means are over the atoms. The mean bond length averages each kind of bond's median. The formation energy is from the elements' crystals and molecules, whose runs had their own cutoff and k-meshes, with no correction. The electrons' responses are plain r²SCAN's. The spectrum is of independent electrons on a finer mesh, with the empty bands raised by HSE06's shift. Tauc's line is fitted where α is 100,000 to 400,000 per cm. The index is at 1550 nm, from that spectrum alone. The index leaves out the defects' absorption, below the Tauc gap or under 0.25 eV in r²SCAN. A nearly gapless cell's index can be a fifth from the others'.", "check_against_measurements": {"summary": "Against measurements on chalcogenide films and glasses, this method's mean error, and its root-mean-square error in a change, were: density 3% low and 4% (32 cases, and 1 with no value); Young's modulus 14% low and 20% (32 cases); index 7% high and 11% (18 cases); dielectric constant κ 4% high and 24% (8 cases, and 2 with no value); Tauc gap 22% low and 29% (27 cases). Over amorphous materials of all sorts, they were 1% high and 2% for 50 bond lengths, and 1% high and 13% for 53 coordination numbers. Between like materials the Tauc gap did no better than predicting no change. There were too few cases to judge dielectric constant κ. No formation energy or thermal conductivity was compared.", "properties": {"density": {"bar": "met", "least_change_taken_as_resolved": "10%"}, "Young's modulus": {"bar": "missed, with an error in a change of 20%, against a bar of 13% and 44% for predicting no change", "least_change_taken_as_resolved": "22%"}, "refractive index": {"bar": "missed, with an error in a change of 11%, against a bar of 3.5% and 22% for predicting no change", "least_change_taken_as_resolved": "13%"}, "mean bond length": {"bar": "missed, with an error in a change of 2.7% among films, against a bar of 2% and 22% for predicting no change", "least_change_taken_as_resolved": "4%"}, "mean coordination number": {"bar": "missed, with an error in a change of 13% (15% among films), against a bar of 10% and 69% for predicting no change", "least_change_taken_as_resolved": "17%"}}, "failed": {"Tauc gap, between like materials": "an error in a change of 29%, against a bar of 9% and 24% for predicting no change"}}, "atoms_in_the_cell": {"Ge": 21, "S": 65, "Te": 14}, "density_g_per_cm3": 3.195, "youngs_modulus_gpa": 15.909, "mean_coordination": 2.44, "mean_bond_length_angstrom": 2.275, "formation_energy_ev_per_atom": -0.144, "static_dielectric_constant": 8.087, "refractive_index": 2.379, "tauc_gap_ev": 1.461, "bulk_modulus_gpa": 12.765, "shear_modulus_gpa": 6.155, "electronic_dielectric_constant": 5.649, "hse06_gap_between_levels_at_gamma_ev": 1.605, "failures": [], "structure_from_the_learned_potential": {"cubic_cell_side_angstrom": 14.131, "positions_angstrom": {"Ge": [[3.812, 13.007, 9.985], [3.262, 10.533, 7.453], [13.934, 2.752, 3.883], [7.005, 0.304, 1.796], [0.567, 10.184, 5.131], [13.158, 1.746, 13.304], [13.997, 9.156, 13.134], [8.529, 7.381, 10.047], [3.334, 7.986, 5.168], [8.644, 1.816, 11.407], [13.378, 2.606, 7.162], [6.029, 9.069, 8.911], [5.44, 12.296, 0.569], [10.189, 0.402, 0.253], [1.712, 3.883, 13.493], [3.37, 11.298, 12.372], [7.892, 3.113, 3.745], [5.925, 1.861, 9.496], [11.251, 7.902, 12.019], [9.034, 10.404, 7.978], [11.286, 11.103, 13.696]], "S": [[1.041, 10.338, 7.334], [0.092, 4.813, 12.264], [10.189, 12.154, 8.765], [10.271, 9.896, 12.094], [6.823, 8.501, 10.903], [12.512, 3.887, 12.981], [6.895, 3.157, 11.047], [14.021, 9.11, 10.864], [7.84, 13.904, 10.965], [13.214, 3.881, 2.084], [8.591, 1.686, 5.347], [7.381, 0.213, 9.0], [1.873, 8.742, 14.094], [9.302, 6.863, 0.881], [10.438, 2.278, 10.154], [12.804, 7.513, 10.442], [9.78, 3.817, 2.726], [1.239, 1.704, 13.626], [1.933, 12.261, 10.953], [2.057, 4.638, 9.146], [2.199, 4.769, 1.373], [3.622, 4.047, 12.344], [4.39, 6.977, 3.496], [1.114, 4.235, 4.96], [6.775, 7.515, 7.409], [3.84, 9.299, 9.221], [13.512, 11.296, 13.597], [9.652, 2.748, 8.32], [9.98, 8.583, 8.849], [13.639, 0.673, 8.244], [5.812, 12.774, 2.721], [12.238, 0.844, 0.997], [0.938, 0.999, 3.141], [9.304, 10.208, 2.267], [9.289, 2.25, 13.502], [10.252, 5.304, 4.043], [3.838, 12.685, 7.758], [1.59, 11.726, 3.888], [9.262, 10.022, 5.8], [3.24, 12.185, 0.269], [5.239, 11.861, 11.291], [3.953, 1.088, 10.278], [1.288, 8.242, 4.301], [12.852, 0.326, 11.636], [7.457, 5.986, 8.62], [4.386, 9.925, 5.623], [11.197, 10.731, 1.777], [12.23, 2.283, 5.28], [3.151, 9.04, 12.532], [0.385, 5.462, 2.051], [9.186, 0.016, 2.196], [12.466, 7.704, 13.881], [7.729, 5.591, 0.944], [3.426, 6.696, 6.967], [9.675, 6.338, 11.656], [6.921, 11.013, 8.333], [7.029, 4.893, 4.806], [10.151, 12.893, 12.913], [12.792, 4.314, 8.487], [1.391, 2.877, 6.489], [6.367, 0.01, 13.832], [6.331, 2.341, 2.358], [12.481, 10.017, 5.064], [6.591, 10.537, 14.018], [5.634, 3.311, 7.846]], "Te": [[12.06, 7.733, 4.136], [4.681, 4.643, 4.34], [4.628, 1.906, 6.173], [3.003, 5.947, 11.0], [6.796, 0.128, 5.676], [9.397, 12.265, 4.934], [1.198, 6.457, 7.889], [9.361, 7.736, 3.211], [5.874, 8.981, 1.668], [5.742, 6.784, 0.087], [11.228, 13.135, 6.806], [1.457, 13.819, 5.131], [0.487, 1.373, 10.328], [10.538, 4.963, 7.88]]}}, "structure_relaxed_by_dft": {"cubic_cell_side_angstrom": 14.101, "positions_angstrom": {"Ge": [[3.8, 12.982, 10.006], [3.258, 10.52, 7.454], [13.91, 2.799, 3.85], [6.965, 0.345, 1.804], [0.551, 10.167, 5.093], [13.142, 1.71, 13.287], [13.959, 9.112, 13.139], [8.522, 7.341, 9.98], [3.332, 7.996, 5.151], [8.629, 1.817, 11.396], [13.403, 2.587, 7.147], [6.001, 9.045, 8.917], [5.417, 12.267, 0.606], [10.175, 0.406, 0.276], [1.721, 3.888, 13.454], [3.368, 11.229, 12.371], [7.848, 3.117, 3.719], [5.886, 1.873, 9.511], [11.228, 7.883, 11.935], [8.99, 10.408, 7.947], [11.283, 11.074, 13.667]], "S": [[1.03, 10.302, 7.302], [0.086, 4.804, 12.241], [10.037, 12.257, 8.685], [10.293, 9.899, 12.013], [6.823, 8.457, 10.897], [12.474, 3.836, 12.912], [6.909, 3.2, 11.024], [13.981, 9.154, 10.874], [7.795, 13.878, 10.972], [13.179, 3.857, 2.007], [8.553, 1.65, 5.279], [7.335, 0.221, 9.012], [1.868, 8.703, 0.013], [9.214, 6.736, 0.795], [10.378, 2.162, 10.035], [12.834, 7.529, 10.393], [9.779, 3.736, 2.713], [1.257, 1.696, 13.622], [1.92, 12.23, 10.977], [2.022, 4.645, 9.113], [2.182, 4.804, 1.372], [3.644, 4.042, 12.314], [4.407, 6.962, 3.491], [1.068, 4.321, 4.934], [6.784, 7.55, 7.369], [3.8, 9.271, 9.232], [13.525, 11.258, 13.623], [9.52, 2.701, 8.263], [9.97, 8.583, 8.818], [13.766, 0.649, 8.219], [5.783, 12.784, 2.763], [12.226, 0.83, 1.04], [1.128, 1.127, 3.154], [9.307, 10.099, 2.212], [9.282, 2.259, 13.497], [10.283, 5.244, 3.993], [3.825, 12.676, 7.771], [1.54, 11.73, 3.837], [9.209, 10.022, 5.751], [3.214, 12.085, 0.319], [5.238, 11.821, 11.298], [3.925, 1.095, 10.335], [1.319, 8.262, 4.213], [12.828, 0.288, 11.615], [7.42, 5.985, 8.539], [4.383, 9.943, 5.616], [11.182, 10.687, 1.776], [12.257, 2.223, 5.26], [3.112, 8.966, 12.52], [0.339, 5.471, 1.974], [9.151, 0.064, 2.221], [12.389, 7.667, 13.846], [7.598, 5.543, 0.89], [3.419, 6.734, 6.962], [9.678, 6.288, 11.586], [6.882, 11.008, 8.357], [7.045, 4.88, 4.849], [10.126, 12.861, 12.9], [12.703, 4.236, 8.491], [1.429, 2.985, 6.456], [6.311, 0.017, 13.812], [6.231, 2.361, 2.375], [12.42, 9.941, 5.18], [6.611, 10.532, 14.012], [5.547, 3.309, 7.849]], "Te": [[12.046, 7.732, 4.129], [4.687, 4.678, 4.375], [4.619, 1.874, 6.16], [2.991, 5.926, 10.963], [6.758, 0.118, 5.751], [9.429, 12.271, 4.929], [1.225, 6.573, 7.989], [9.398, 7.625, 3.142], [5.848, 8.983, 1.665], [5.662, 6.82, 0.047], [11.324, 12.954, 6.767], [1.569, 13.83, 5.076], [0.542, 1.306, 10.34], [10.503, 4.877, 7.774]]}}, "run_times": ["melt and quench on a learned NEP in LAMMPS, and an anneal on PET-MAD-S 1.6, 6 runs (100 atoms): 1,156 to 1,304 s each on 4 vCPUs (AMD EPYC).", "r²SCAN+rVV10 relaxation in VASP, 6 runs (100 atoms): 646 to 2,484 s each on 16 vCPUs (AMD EPYC, Intel Xeon).", "r²SCAN response to a field in VASP, 4 runs (100 atoms): 1,973 to 3,849 s each on 16 vCPUs (AMD EPYC).", "r²SCAN+rVV10 force constants in VASP, 4 runs (100 atoms): 475 to 656 s each on 16 vCPUs (AMD EPYC, Intel Xeon).", "r²SCAN+rVV10 elastic constants in VASP, 6 runs (100 atoms): 938 to 2,103 s each on 16 vCPUs (AMD EPYC).", "HSE06 levels in VASP, 4 runs (100 atoms): 181 to 219 s each on 16 vCPUs (AMD EPYC, Intel Xeon).", "r²SCAN optical spectrum in VASP, 4 runs (100 atoms): 483 to 854 s each on 16 vCPUs (AMD EPYC)."]}